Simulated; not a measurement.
{"formula": "Ca3Sc2Bi4", "space_group": "C2/m", "property": "electric field gradients and quadrupole couplings", "method": {"name": "r²SCAN+rVV10", "program": "dft", "known_error": "In our tests on 74 crystals, 83 quadrupole couplings of various elements lay typically 10% from the measured ones, and within 25% four times in five, though small ones can be far off."}, "notes": ["The gradients are for atoms at rest. Vzz is the tensor's principal value of largest size. A coupling is the size of eQVzz/h, for the isotope's tabulated quadrupole moment Q (Stone, IAEA, INDC(NDS)-0833, 2021, and for Bi arXiv:2503.19488). A site's number counts its element's sites in the structure's order. The gradients are calculated with harder PAW data than usual, which can change the gradients at elements other than Bi by about a tenth.", "Spin–orbit coupling is left out, which can move the gradients at and beside Bi. In our tests it moved some heavy elements' by next to nothing, and Bi's in Bi₂Se₃ by over half."], "caution": "Some of these results are doubtful; see the notes after them.", "values": {"sites": {"Ca1": {"Vzz_1e21_V_per_m2": 2.88, "asymmetry": 0.46, "isotope": "43Ca", "quadrupole_coupling_size_MHz": 2.84, "highest_NQR_line_MHz": 0.595}, "Ca2": {"Vzz_1e21_V_per_m2": 0.33, "asymmetry": 0.07, "isotope": "43Ca", "quadrupole_coupling_size_MHz": 0.328, "highest_NQR_line_MHz": 0.07}, "Sc": {"Vzz_1e21_V_per_m2": -0.93, "asymmetry": 0.15, "isotope": "45Sc", "quadrupole_coupling_size_MHz": 4.96, "highest_NQR_line_MHz": 1.06}, "Bi1": {"Vzz_1e21_V_per_m2": 17.4, "asymmetry": 0.6, "Vzz_axis": "at 57° to its shortest bond (to Sc)", "isotope": "209Bi", "quadrupole_coupling_size_MHz": 177, "highest_NQR_line_MHz": 28.6}, "Bi2": {"Vzz_1e21_V_per_m2": 22.4, "asymmetry": 0.96, "Vzz_axis": "at 75° to its shortest bond (to Sc)", "isotope": "209Bi", "quadrupole_coupling_size_MHz": 228, "highest_NQR_line_MHz": 35.0}}}, "structure": {"cell": {"a": 14.603, "b": 4.839, "c": 10.233, "beta": 130.46}, "sites": [["Ca", "2a", 0, 0, 0], ["Ca", "4i", 0.3516, 0, 0.2665], ["Sc", "4i", 0.3591, 0, 0.6827], ["Bi", "4i", 0.0855, 0, 0.4137], ["Bi", "4i", 0.3401, 0, 0.9486]], "relaxed_in": "r²SCAN+rVV10", "starting_structure": "a calculated one from the Alexandria database"}, "ground_state": {"method": "r²SCAN+rVV10", "program": "dft", "energy_above_hull_meV_per_atom": 113, "magnetic_order": "none"}, "notes_on_the_results": {"notes": ["By Löwdin's projections, Bi1's p orbital along the axis of Vzz holds 1.32 electrons, and the two across it 1.38 each on average; Bi2's p orbital along the axis of Vzz holds 1.33 electrons, and the two across it 1.37 each on average. These counts move charge from anions to cations, so they compare only between sites with like neighbours, and to about 0.03 electron. In our tests an imbalance of under 0.2 electron followed the gradient poorly.", "At Ca1, Ca2 and Sc, a coarser mesh of k-points may change the gradient by up to a quarter, or by 0.04 × 10²¹ V/m² where it is small.", "Where the asymmetry is near 1, Vzz's sign and axis say little."]}, "run_times": {"this_property": ["r²SCAN+rVV10 single point with electric field gradients, 2 runs (9 atoms, 800 eV cutoff): 71 s (1,536 k-points) and 72 s (756 k-points) on 16 vCPUs.", "r²SCAN+rVV10 single point (9 atoms, 375 k-points): 15 s on 16 vCPUs (AMD EPYC).", "Together these used 42 vCPU-minutes."]}}